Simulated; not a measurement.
{"formula": "Ba2Y2O5", "space_group": "C2/m", "property": "Seebeck coefficient against doping and temperature", "of": {"carriers": "holes"}, "method": {"name": "Boltzmann equation at a constant relaxation time, on r²SCAN's bands with spin–orbit coupling", "program": "The DFT code and BoltzTraP2 26.3.1", "known_error": "In our only tests with gaps over 1 eV in r²SCAN, on three oxides and TiCoSb, whose gaps reach 2.2 eV, it fell short of all 14 measured coefficients, typically by a third."}, "notes": ["BoltzTraP2 interpolated the bands from 213 k-points that symmetry leaves distinct, and misses further points near the edges by about 1 meV.", "Each mass is that of one parabolic band with as many holes and the same conductivity or Seebeck coefficient.", "The values without an axis are for grains of all orientations side by side. In so low a symmetry the axes are the conductivity's principal ones, which are found anew at each doping and temperature.", "While one sign of carrier conducts, the coefficient depends on how the relaxation time changes with energy, and not on its length. The second set of values has scattering in proportion to the density of states, which in doped crystals missed measurements by more, nearly always falling short, and sometimes had the wrong sign.", "The highest power factor is sought among the dopings of 10¹⁷ to 10²¹ per cm³ that give the coefficient the carriers' own sign, and leave the Fermi level within 0.5 eV of the gap.", "Doping only moves the Fermi level in the static crystal's bands, which is crude at 10²¹ per cm³. Phonon drag and polarons are left out, and whether the crystal can be so doped or so heated isn't calculated.", "The remaining notes are on the crystal's structure and ground state.", "The gap in r²SCAN is typically 20 to 30% too narrow, by our tests."], "caution": "The crystal's structure or ground state is in some doubt; see the notes after the results.", "structure": {"cell": {"a": 12.346, "b": 4.299, "c": 7.082, "beta": 123.71}, "sites": [["Ba", "4i", 0.3702, 0, 0.0214], ["Y", "4i", 0.1125, 0, 0.4132], ["O", "2a", 0, 0, 0], ["O", "4i", 0.1133, 0, 0.7265], ["O", "4i", 0.3442, 0, 0.6188]], "relaxed_in": "r²SCAN", "starting_structure": "a calculated one from the Alexandria database"}, "values": {"net_doping_per_cm3": [1e+18, 1e+19, 1e+20, 1e+21], "seebeck_coefficient_microvolt_per_K": {"300 K": [612, 414, 223, 74], "600 K": [702, 504, 308, 128], "900 K": [756, 558, 361, 172]}, "seebeck_coefficient_with_scattering_by_density_of_states_microvolt_per_K": {"300 K": [554, 357, 170, 31], "600 K": [642, 444, 248, 69], "900 K": [696, 498, 301, 110]}, "seebeck_coefficient_by_axis_microvolt_per_K": {"best conducting": {"300 K": [613, 416, 225, 75], "600 K": [702, 504, 307, 124], "900 K": [748, 550, 353, 160]}, "second": {"300 K": [614, 417, 225, 74], "600 K": [717, 519, 323, 155], "900 K": [794, 596, 400, 220]}, "third": {"300 K": [596, 399, 206, 48], "600 K": [690, 492, 297, 135], "900 K": [784, 586, 391, 221]}}, "conductivity_over_relaxation_time_1e18_per_ohm_m_s": {"300 K": [0.019, 0.19, 1.9, 16], "600 K": [0.015, 0.15, 1.5, 12], "900 K": [0.011, 0.11, 1.1, 9.0]}, "conductivity_over_relaxation_time_by_axis_1e18_per_ohm_m_s": {"best conducting": {"300 K": [0.047, 0.47, 4.6, 40], "600 K": [0.038, 0.38, 3.7, 31], "900 K": [0.026, 0.26, 2.6, 22]}, "second": {"300 K": [0.0056, 0.056, 0.56, 4.8], "600 K": [0.0048, 0.048, 0.47, 4.0], "900 K": [0.0038, 0.038, 0.38, 3.4]}, "third": {"300 K": [0.0045, 0.045, 0.43, 2.8], "600 K": [0.0032, 0.032, 0.31, 2.3], "900 K": [0.0023, 0.023, 0.22, 1.9]}}, "fermi_level_below_the_valence_band_top_eV": {"300 K": [-0.12, -0.06, 0.01, 0.13], "600 K": [-0.3, -0.18, -0.06, 0.09], "900 K": [-0.52, -0.34, -0.16, 0.04]}, "conductivity_mass_in_electron_masses": {"300 K": [1.5, 1.5, 1.5, 1.8], "600 K": [1.8, 1.8, 1.9, 2.3], "900 K": [2.6, 2.6, 2.7, 3.1]}, "seebeck_mass_in_electron_masses": {"300 K": [2.5, 2.5, 2.5, 2.5], "600 K": [2.5, 2.5, 2.5, 2.5], "900 K": [2.6, 2.6, 2.6, 2.5]}, "highest_power_factor_over_relaxation_time_1e10_W_per_m_K2_s": {"300 K": 11, "600 K": 22, "900 K": 27}, "doping_at_that_power_factor_per_cm3": {"300 K": 3e+20, "600 K": 6e+20, "900 K": 9e+20}, "seebeck_coefficient_at_that_power_factor_microvolt_per_K": {"300 K": 140, "600 K": 170, "900 K": 184}, "gap_of_these_bands_eV": 3.34}, "ground_state": {"method": "r²SCAN", "program": "dft", "energy_above_hull_meV_per_atom": 56, "magnetic_order": "none"}, "notes_on_the_results": {"notes": ["The bands have a gap of 3.34 eV, against a gap of 3.34 eV without spin–orbit coupling.", "Within 0.3 eV of their top, the valence bands have maxima at the zone-boundary point k = (1, 0, 0) (one valley) and at a point near k = (0.01, 0.36, −0.5) (2 valleys, 0.25 eV lower). Here k is in the reciprocal axes of the conventional cell. Valleys with a barrier of under 15 meV between them count as one.", "The remaining notes are on the crystal's structure and ground state.", "Another structure of this formula, one built by analogy in space group Pbam, lies 5 meV per atom below the crystal."]}, "run_times": {"this_property": ["r²SCAN+SOC single point with band energies, 2 runs (9 atoms, 72 k-points): 12 s (bands at 80 k-points) and 23 s (bands at 169 k-points) on 16 vCPUs (AMD EPYC).", "BoltzTraP2, band interpolation and Boltzmann transport (9 atoms, 9 bands, 213 irreducible k-points): 7 s on 4 vCPUs (Intel Xeon).", "BoltzTraP2, band interpolation and search for valleys (9 atoms, 9 bands, 213 irreducible k-points): 3 s on 4 vCPUs (Intel Xeon).", "Together these used 10 vCPU-minutes."]}}